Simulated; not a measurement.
{"formula": "La2Ag4ZnGa3", "space_group": "P-4m2", "property": "electric field gradients and quadrupole couplings", "method": {"name": "r²SCAN", "program": "dft", "known_error": "In our tests on 74 crystals, 83 quadrupole couplings of various elements lay typically 10% from the measured ones, and within 25% four times in five, though small ones can be far off."}, "notes": ["The gradients are for atoms at rest. Vzz is the tensor's principal value of largest size. A coupling is the size of eQVzz/h, for the isotope's tabulated quadrupole moment Q (Stone, IAEA, INDC(NDS)-0833, 2021). A site's number counts its element's sites in the structure's order."], "caution": "Some of these results are doubtful; see the notes after them.", "structure": {"cell": {"a": 4.479, "c": 10.518}, "sites": [["La", "2g", 0, 0.5, 0.2505], ["Ag", "1a", 0, 0, 0], ["Ag", "1b", 0.5, 0.5, 0], ["Ag", "2g", 0, 0.5, 0.6263], ["Zn", "1c", 0.5, 0.5, 0.5], ["Ga", "1d", 0, 0, 0.5], ["Ga", "2g", 0, 0.5, 0.8668]], "relaxed_in": "r²SCAN", "starting_structure": "a calculated one from the Alexandria database"}, "values": {"sites": {"La": {"Vzz_1e21_V_per_m2": 5.25, "asymmetry": 0.0, "isotope": "139La", "quadrupole_coupling_size_MHz": 26.2, "highest_NQR_line_MHz": 5.61}, "Ag1": {"Vzz_1e21_V_per_m2": -0.77, "asymmetry": 0.0}, "Ag2": {"Vzz_1e21_V_per_m2": -0.77, "asymmetry": 0.0}, "Ag3": {"Vzz_1e21_V_per_m2": -3.07, "asymmetry": 0.94}, "Zn": {"Vzz_1e21_V_per_m2": -0.14, "asymmetry": 0.0, "isotope": "67Zn", "quadrupole_coupling_size_MHz": 0.408, "highest_NQR_line_MHz": 0.122}, "Ga1": {"Vzz_1e21_V_per_m2": -3.03, "asymmetry": 0.0, "Vzz_axis": "along c", "isotope": "69Ga", "quadrupole_coupling_size_MHz": 12.5, "highest_NQR_line_MHz": 6.26}, "Ga2": {"Vzz_1e21_V_per_m2": 1.19, "asymmetry": 0.3, "Vzz_axis": "along c (towards a neighbouring Ag)", "isotope": "69Ga", "quadrupole_coupling_size_MHz": 4.93, "highest_NQR_line_MHz": 2.5}}}, "ground_state": {"method": "r²SCAN", "program": "dft", "energy_above_hull_meV_per_atom": 69, "magnetic_order": "none"}, "notes_on_the_results": {"notes": ["By Löwdin's projections, Ga1's p orbital along the axis of Vzz holds 0.92 electrons, and the two across it 0.95 each on average; Ga2's p orbital along the axis of Vzz holds 0.87 electrons, and the two across it 0.91 each on average. These counts move charge from anions to cations, so they compare only between sites with like neighbours, and to about 0.03 electron. In our tests an imbalance of under 0.2 electron followed the gradient poorly.", "At La, Ag1, Ag2, Ag3 and Zn, a coarser mesh of k-points may change the gradient by up to a quarter, or by 0.04 × 10²¹ V/m² where it is small.", "Where the asymmetry is near 1, Vzz's sign and axis say little."]}, "run_times": {"this_property": ["r²SCAN single point with electric field gradients (10 atoms, 1,960 k-points): 31 s on 16 vCPUs (AMD EPYC).", "r²SCAN single point with electric field gradients (10 atoms, 864 k-points): 58 s on 4 vCPUs (AMD EPYC).", "r²SCAN single point (10 atoms, 432 k-points): 40 s on 4 vCPUs (AMD EPYC).", "Together these used 15 vCPU-minutes."]}}